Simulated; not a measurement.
{"formula": "Cs2HgO2", "space_group": "I4/mmm", "property": "quasiparticle band gap", "method": {"name": "G₀W₀ from r²SCAN, without phonons or spin–orbit coupling, but for the values that name the coupling", "program": "dft", "known_error": "In our tests on 25 oxides such as SnO₂, CaO and LaAlO₃, G₀W₀ from r²SCAN missed 12 measured band gaps by 0.4 eV on average, either way, and lay 0.3 above 13 edges of absorption."}, "notes": ["For the gap with spin–orbit coupling, each band edge is moved as the coupling moves it in r²SCAN.", "Excitons absorb light below this gap: by some tens of meV in a covalent semiconductor, by up to several tenths of an eV in an oxide, and by 1 to 4 eV where molecular ions or separate groups, such as NO₂⁻ or VO₄³⁻, hold them.", "The DFT code gives the quasiparticle levels, and our own scripts extrapolate them in plane waves and k-points and interpolate them onto a denser mesh of k-points.", "Coordinates of k are in the reciprocal axes of the conventional cell."], "structure": {"cell": {"a": 4.347, "c": 14.501}, "sites": [["Cs", "4e", 0, 0, 0.3355], ["Hg", "2a", 0, 0, 0], ["O", "4e", 0, 0, 0.1354]], "relaxed_in": "r²SCAN+rVV10", "starting_structure": "a measured one from the Crystallography Open Database"}, "values": {"band_gap_eV": 4.22, "gap_type": "indirect", "valence_top_at": "zone-boundary point k = (0.5, 0.5, 0)", "conduction_bottom_at": "near k = (0.43, 0, 0)", "least_direct_gap_eV": 4.38, "least_direct_gap_at": "zone-boundary point k = (0.5, 0.5, 0)", "numerical_error_eV": 0.12, "quasiparticle_weight_at_valence_top": 0.74, "quasiparticle_weight_at_conduction_bottom": 0.84, "gap_between_the_same_states_in_r²SCAN_eV": 2.54, "gap_between_the_same_states_with_bare_exchange_eV": 10.8, "band_gap_with_spin_orbit_eV": 4.2, "gap_type_with_spin_orbit": "indirect, but nearly direct", "least_direct_gap_with_spin_orbit_eV": 4.31}, "ground_state": {"method": "r²SCAN+rVV10", "program": "dft", "energy_above_hull_meV_per_atom": 0, "band_gap_eV": 2.46, "band_gap_with_spin_orbit_eV": 2.44, "magnetic_order": "none"}, "notes_on_the_results": {"notes": ["G₀W₀ starts from r²SCAN without rVV10, whose gap on this structure is 2.53 eV.", "On 75 k-points, with the screening and the empty bands cut off at 100 eV, G₀W₀'s gap is an unconverged 3.68 eV. Extrapolating the mesh, from 32 and 75 points, changes that by −0.01 eV. Extrapolating the basis, by runs with harder PAW files and cutoffs of up to 260 eV on a coarser mesh, and by a remainder that is fitted to higher cutoffs in small cells, changes it by +0.55 eV. An edge lies between the mesh's points, where the correction is interpolated. The numerical error is about ±0.12 eV, mostly from the basis.", "Spin–orbit coupling changes r²SCAN's gap by under 0.02 eV."]}, "run_times": {"this_property": ["G₀W₀@r²SCAN quasiparticle energies with their ground state, 5 runs (5 atoms): from 12 s (16 k-points, 336 bands, 100 eV screening cutoff) to 60 s (16 k-points, 684 bands, 165 eV screening cutoff) on 4 vCPUs (Intel Xeon), summing to 2.5 min.", "G₀W₀@r²SCAN quasiparticle energies with their ground state (5 atoms, 16 k-points, 1,329 bands, 260 eV screening cutoff): 26 s on 16 vCPUs (AMD EPYC).", "r²SCAN+rVV10 single point with band energies, 2 runs (5 atoms, 64 k-points): 5 s (bands at 10 k-points) and 6 s (bands at 2 k-points) on 4 vCPUs (Intel Xeon).", "r²SCAN single point, 2 runs (5 atoms): 4 s (64 k-points) and 6 s (288 k-points) on 4 vCPUs (AMD EPYC).", "r²SCAN single point with band energies, 2 runs (5 atoms, 64 k-points): 6 s (bands at 11 k-points) and 7 s (bands at 54 k-points) on 4 vCPUs (AMD EPYC).", "r²SCAN+SOC single point with band energies (5 atoms, 64 k-points, with a search for the band edges over many further k-points): 4 s on 16 vCPUs (AMD EPYC).", "r²SCAN single point with band energies (5 atoms, 64 k-points, bands at 1 k-point): 6 s on 4 vCPUs (Intel Xeon).", "Together these used 21 vCPU-minutes."]}}